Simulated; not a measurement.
{"formula": "C12H11F3N6", "space_group": "P-1", "property": "relaxed structure and formation energy", "method": {"name": "r²SCAN+rVV10", "program": "dft", "known_error": "On molecular and organic crystals with hydrogen in our tests, none with a Hubbard U, it put 14 formation energies 0.1 eV per atom below their measured enthalpies, and made volumes 5% too small, on average. Its competing phases and elements may have used any of our builds. Put on one zero, their energies agreed within 0.13 meV per atom in nine of ten, but about one magnetic run in fifty ended in another state."}, "notes": ["The hull is built from a list of measured and predicted phases of these elements, in the same method. Most of those were relaxed by a learned potential and then loosely by DFT, which in a few left the potential's cell as it was.", "The formation energy leaves out zero-point energy, which matters with so much hydrogen.", "The cohesive energy is relative to free atoms, and not to free molecules.", "An organic compound can lie far above the hull and still keep, since its bonds change only over high barriers.", "The groups are judged by their atoms' distances, and leave out bonds to metals.", "A label such as C1 counts that element's sites, in the structure's order.", "The formation energy is relative to graphite, H₂ molecules, N₂ molecules and F₂ molecules.", "Our list of phases has no other structure of this formula, so none was compared.", "In a crystal of molecules, the gap in r²SCAN+rVV10 was typically 35 to 45% narrower than by G₀W₀ in our tests."], "values": {"formation_energy_eV_per_atom": -0.201, "energy_above_hull_meV_per_atom": 324, "cohesive_energy_eV_per_atom": 4.88, "band_gap_eV": 3.92, "gap_is_direct": true, "least_direct_gap_eV": 3.92, "density_g_per_cm3": 1.48, "volume_Å3_per_atom": 10.35, "magnetic_order": "none", "covalent_groups_of_non_metals_per_formula_unit": {"C6F3N4": 1, "C6H11N2": 1}, "dimensions_of_bonding": 0, "is_polar": false, "nearest_neighbours_Å": {"C–H": 1.08, "C–N": 1.16, "C–F": 1.34}, "neighbours": {"C1 and C2": "1 N at 1.36 Å and 2 C at 1.41 Å", "C3": "2 H at 1.09 Å (108° apart), 1 N at 1.47 Å and 1 C at 1.51 Å (N–C–C 112°)", "C4": "3 H at 1.09 Å and 1 C at 1.51 Å", "C5 and C6": "1 N at 1.16 Å and 1 C at 1.41 Å (N–C–C 179°)", "C7": "2 N at 1.34 Å (117° apart) and 1 C at 1.49 Å", "C8": "1 H at 1.08 Å and 2 N at 1.33 Å (N–C–N 108°)", "C9 and C12": "1 H at 1.08 Å, 1 C at 1.36 Å and 1 N at 1.37 to 1.38 Å (C–C–N 107°)", "C10": "3 F (1 at 1.34 and 2 at 1.35 Å) and 1 C at 1.49 Å", "C11": "3 H at 1.09 Å and 1 N at 1.46 Å", "H1, H2, H3, H4, H5, H6, H7, H8, H9, H10 and H11": "1 C at 1.08 to 1.09 Å", "N1 and N2": "2 C at 1.34 to 1.36 Å (103° apart)", "N3 and N4": "1 C at 1.16 Å", "N5 and N6": "3 C at 1.33 to 1.47 Å", "F1, F2 and F3": "1 C at 1.34 to 1.35 Å"}, "lowest_mixture_of_other_formulas": [{"formula": "NH4F", "space_group": "P-43m", "share_of_atoms": 0.438, "formation_energy_eV_per_atom": -0.962, "structure_is_from": "our own calculations"}, {"formula": "C", "share_of_atoms": 0.375}, {"formula": "N2", "space_group": "P4_2/mnm", "share_of_atoms": 0.104, "formation_energy_eV_per_atom": -0.047, "structure_is_from": "the Materials Project"}, {"formula": "NH4HF2", "space_group": "Pmna", "share_of_atoms": 0.083, "formation_energy_eV_per_atom": -1.183, "structure_is_from": "the Materials Project"}], "energy_above_that_mixture_meV_per_atom": 324}, "structure": {"cell": {"a": 8.33, "b": 8.706, "c": 10.106, "alpha": 87, "beta": 78.03, "gamma": 67.63}, "sites": [["C", "2i", 0.0145, 0.2272, 0.1857], ["C", "2i", 0.0189, 0.2275, 0.3244], ["C", "2i", 0.072, 0.1475, 0.76], ["C", "2i", 0.1082, 0.3058, 0.7451], ["C", "2i", 0.1002, 0.662, 0.5703], ["C", "2i", 0.1089, 0.6607, 0.885], ["C", "2i", 0.2345, 0.0218, 0.2247], ["C", "2i", 0.3192, 0.9092, 0.8276], ["C", "2i", 0.3258, 0.9282, 0.6079], ["C", "2i", 0.3918, 0.8618, 0.2013], ["C", "2i", 0.413, 0.346, 0.1682], ["C", "2i", 0.4676, 0.7918, 0.628], ["H", "2i", 0.0071, 0.8589, 0.3115], ["H", "2i", 0.018, 0.5882, 0.2371], ["H", "2i", 0.0014, 0.1383, 0.8618], ["H", "2i", 0.18, 0.3135, 0.6433], ["H", "2i", 0.1842, 0.3137, 0.8184], ["H", "2i", 0.2775, 0.9394, 0.9348], ["H", "2i", 0.2788, 0.9807, 0.5174], ["H", "2i", 0.3273, 0.2963, 0.1325], ["H", "2i", 0.3352, 0.4472, 0.2415], ["H", "2i", 0.4298, 0.3016, 0.4409], ["H", "2i", 0.4851, 0.3902, 0.0827], ["N", "2i", 0.154, 0.0936, 0.1231], ["N", "2i", 0.1613, 0.0945, 0.3475], ["N", "2i", 0.1982, 0.5726, 0.4829], ["N", "2i", 0.2107, 0.5699, 0.9436], ["N", "2i", 0.2356, -0.0014, 0.7336], ["N", "2i", 0.461, 0.7826, 0.7652], ["F", "2i", 0.3479, 0.7346, 0.1727], ["F", "2i", 0.4677, 0.8205, 0.3093], ["F", "2i", 0.4834, 0.1313, 0.9054]], "relaxed_in": "r²SCAN+rVV10", "before_relaxation": {"source": "a measured one from the Crystallography Open Database", "space_group": "P-1", "cell": {"a": 8.633, "b": 8.863, "c": 10.258, "alpha": 87.47, "beta": 78.8, "gamma": 66.08}, "sites": [["C", "2i", 0.0116, 0.2254, 0.1881], ["C", "2i", 0.0149, 0.2275, 0.3239], ["C", "2i", 0.0717, 0.1501, 0.762], ["C", "2i", 0.1044, 0.304, 0.7444], ["C", "2i", 0.1054, 0.6586, 0.573], ["C", "2i", 0.1133, 0.6626, 0.8823], ["C", "2i", 0.2293, 0.0225, 0.2279], ["C", "2i", 0.3184, 0.9122, 0.8268], ["C", "2i", 0.3197, 0.9291, 0.6113], ["C", "2i", 0.3879, 0.8649, 0.2057], ["C", "2i", 0.4124, 0.3422, 0.17], ["C", "2i", 0.4613, 0.7937, 0.6301], ["H", "2i", 0.0038, 0.8504, 0.2992], ["H", "2i", 0.006, 0.5992, 0.2413], ["H", "2i", 0.0105, 0.1499, 0.8541], ["H", "2i", 0.1681, 0.3031, 0.6541], ["H", "2i", 0.1726, 0.3087, 0.809], ["H", "2i", 0.2855, 0.9355, 0.9201], ["H", "2i", 0.2871, 0.9671, 0.5286], ["H", "2i", 0.3369, 0.2966, 0.1428], ["H", "2i", 0.3431, 0.4363, 0.2327], ["H", "2i", 0.4538, 0.2812, 0.4371], ["H", "2i", 0.471, 0.3788, 0.0916], ["N", "2i", 0.1506, 0.0918, 0.1264], ["N", "2i", 0.1564, 0.0957, 0.3491], ["N", "2i", 0.2024, 0.5672, 0.4897], ["N", "2i", 0.2148, 0.574, 0.939], ["N", "2i", 0.2329, 0.0003, 0.7353], ["N", "2i", 0.4582, 0.7856, 0.7654], ["F", "2i", 0.3545, 0.7382, 0.1731], ["F", "2i", 0.4621, 0.8251, 0.3116], ["F", "2i", 0.4919, 0.127, 0.8956]]}}, "measured": ["Measured at 100 K: a = 8.633 Å, b = 8.863 Å, c = 10.258 Å, α = 87.47°, β = 78.80° and γ = 66.08° (Niedzicki et al., Physical chemistry chemical physics : PCCP, 2014; COD 7215770). The relaxed volume is 5.8% smaller. In the measured cell, the relaxed fractional coordinates put every atom but H within 0.11 Å of its measured place, and every H within 0.21 Å. A measured place of H is often rough, above all where it was found with X-rays, which hardly see H and put it too near the atom that it is bonded to."], "notes_on_the_results": {"notes": ["DFT reaches this structure both by itself and after a learned potential has taken the relaxation's first steps. No distortion of lower symmetry was looked for, except any that an order of spins or orbitals brings, so the crystal may be unstable against one.", "Its volume ends 6% smaller than in the measured structure from which it began. The calculation leaves out thermal and zero-point expansion.", "The strongest bonds, judged by their lengths, form separate C₆H₁₁N₂ and C₆N₄F₃ groups, and the shortest contact between those is H–N at 2.16 Å. Between atoms other than H it is F–F at 2.87 Å.", "The NH₄F in the mixture lies 11 meV per atom below a measured form, which is in space group P6_3mc (COD 2107259).", "No moments survive from a start with parallel spins.", "The band gap is direct, at Γ. The conduction bands are as low at the zone-boundary point k = (0.5, 0, 0), to within 0.01 eV. Here k is in the reciprocal axes of the conventional cell."]}, "run_times": {"relaxation_and_ground_state": ["The learned potential PET-MAD, first guess at the structure, which DFT may not use (64 atoms): 84 s on 4 vCPUs (AMD EPYC).", "r²SCAN+rVV10 single point, 2 runs (64 atoms, 18 k-points, spin-polarised): 16 to 17 s each on 16 vCPUs (AMD EPYC).", "r²SCAN+rVV10 relaxation, 5 runs (64 atoms): from 12 s (18 k-points, 2 steps) to 53 s (12 k-points, 12 steps) on 16 vCPUs, summing to 3.3 min.", "r²SCAN+rVV10 single point with band energies, 2 runs (64 atoms, 18 k-points): 37 s (bands at 45 k-points) and 64 s (bands at 65 k-points) on 16 vCPUs (Intel Xeon).", "Together these used 94 vCPU-minutes."]}}